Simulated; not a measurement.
{"formula": "Y6IrCu2", "space_group": "Immm", "property": "optical response and colour of a metal", "method": {"name": "r²SCAN", "program": "dft", "known_error": "In our tests on 21 metals, its reflectance near 633 nm missed the measured one by 4 percentage points in the median, but by 19 to 28 in copper, TiN and AuAl₂, and in an earlier test by 38 in VN."}, "notes": ["The spectrum is that of independent particles, without local fields or spin–orbit coupling. The free electrons' damping isn't calculated, but taken as 0.1 eV. The transitions between bands are smeared by 0.1 eV, and their lifetimes, which would smooth peaks and dips, are left out.", "A reflectance is a flat surface's at normal incidence, and the colour is that of its mirror reflection in daylight. They and ε are means over polarisations. The film is free-standing and has that mean ε, and the sunlight is AM1.5G. The sphere is far smaller than the wavelength, and a value for a range is a mean over photon energy.", "r²SCAN puts the filled d bands of Cu too high, so any transitions from them begin too low, in a true metal by some tenths of an eV.", "The lowest plasmon is taken as the first energy at which ε₁ rises through zero with an ε₂ under 2, or under 5 if that zero is sharp. The strongest peak of energy loss can lie far higher. Over 8 eV ε₁ often grazes zero, so the plasmon can be many eV wide, and another zero could have counted. Its energy hasn't been tested against measurement."], "structure": {"cell": {"a": 9.483, "b": 9.657, "c": 9.626}, "sites": [["Y", "8l", 0, 0.1742, 0.2553], ["Y", "8m", 0.3295, 0, 0.2978], ["Y", "8n", 0.2613, 0.1821, 0], ["Ir", "2a", 0, 0, 0], ["Ir", "2b", 0, 0.5, 0.5], ["Cu", "4f", 0.3806, 0.5, 0], ["Cu", "4g", 0, 0.3505, 0]], "relaxed_in": "r²SCAN", "starting_structure": "a calculated one from the Alexandria database"}, "values": {"unscreened_plasma_energy_of_free_electrons_eV": 1.94, "least_unscreened_plasma_energy_over_polarisations_eV": 1.56, "polarisation_of_plasmon_and_onset": "along a", "lowest_plasmon_eV": 12.27, "interband_onset_eV": null, "reflectance_percent": {"450 nm": 51, "550 nm": 57, "633 nm": 57, "650 nm": 57}, "permittivity_at_633_nm": {"ε1": -1.6, "ε2": 22}, "interband_ε2": {"0.5 eV": 58, "0.75 eV": 40, "1 eV": 29, "1.25 eV": 26, "1.5 eV": 25, "2 eV": 22, "3 eV": 10, "5 eV": 6.2}, "plasmonic_quality_−ε1/ε2_at_633_nm": 0.07, "colour_CIELAB": {"L*": 80, "a*": -1, "b*": 5, "C*": 5}, "sunlight_absorbed_by_an_opaque_piece_percent": 44, "daylight_through_a_10_nm_film_percent": 24, "width_of_hyperbolic_range_eV": 0.0, "absorption_of_a_small_sphere_in_water_um2_per_um3": {"400 to 700 nm": 19, "700 to 1350 nm": 5.3}, "mean_interband_ε2_from_800_to_2500_nm": 33}, "ground_state": {"method": "r²SCAN", "program": "dft", "energy_above_hull_meV_per_atom": 53, "magnetic_order": "none"}, "notes_on_the_results": {"notes": ["The free electrons' plasma energy is 1.94 eV (2.3 along a, 1.6 along b and 1.9 along c). The plasmon is given for light polarised along a, where the crystal conducts best. That polarisation's ε₁ first rises through zero at 0.92 eV, but with an ε₂ of 30 that is too damped to count as a plasmon. The lowest zero that is sharp, or has little loss, is the plasmon at 12.27 eV.", "For light polarised along a, the ε₂ of the transitions between bands is already over 1 at 0.3 eV, the lowest energy that is looked at, so no onset is given. A clear window, in which it stays under 1 just above the plasmon, is looked for only where the plasmon lies under 5 eV.", "At 633 nm, depending on the polarisation, it reflects 57% along a, 59% along b and 55% along c, a contrast of 4 points.", "The absorption of a small sphere of it in water has no strong, clear peak between 0.5 and 5 eV, but rises to 84 μm² per μm³ by 5 eV. The sphere's plasmon needs ε₁ near −3.5 and a small ε₂.", "From 0.3 eV, the lowest energy that is looked at, to 0.84 eV, ε₁ is negative for one polarisation and positive for another, and that is the widest of several such stretches. But to count as hyperbolic it has to be larger in size than ε₂ in both, and no such range is 0.05 eV wide. Within that stretch it comes nearest at 0.47 eV, where ε is −36 + 67i along a, 19 + 65i along b and −10 + 64i along c."]}, "run_times": {"this_property": ["r²SCAN single point with independent-particle optics (18 atoms, 192 k-points, 314 bands, k·p interpolation between the k-points): 2.6 min on 16 vCPUs (Intel Xeon)."]}}